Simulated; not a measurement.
{"formula": "La6SiN4", "space_group": "Cmcm", "property": "Bader charges", "method": {"name": "r²SCAN, with Bader's analysis of the density", "program": "our DFT code", "known_error": "In our tests on over 100 crystals, our DFT code's and VASP's mean charges of an element differed by 0.01 e in the median, and by about 0.3 e at most, in perchlorates, where our DFT code's match a calculation with all the electrons."}, "notes": ["Sites are numbered by element in the order of the structure's list, and are given only where an element's atoms differ by 0.05 e or more.", "A Bader charge is not an oxidation state: in a salt it's usually smaller, and in an alloy it also counts how the atoms share the space.", "Our own script averages the atoms' charges, and gives any maximum of the density on a bond between two like atoms of a non-metal or metalloid to those atoms.", "Electrons between the atoms, as in an electride, count as an atom's unless the density has a maximum there.", "The remaining notes are on the crystal's structure and ground state.", "r²SCAN can give a metal moments that are too large, or that the real one lacks, and can choose the wrong order."], "caution": "The crystal's structure or ground state is in some doubt; see the notes after the results.", "values": {"mean_charges_e": {"La": 1.52, "Si": -1.81, "N": -1.83}, "charges_of_unlike_sites_e": {"La1": 1.65, "La2": 1.18, "La3": 1.66, "La4": 1.48}, "mean_basin_volumes_Å3": {"La": 22.5, "Si": 33.9, "N": 16.9}}, "structure": {"cell": {"a": 3.834, "b": 12.557, "c": 19.677}, "sites": [["La", "4a", 0, 0, 0], ["La", "4c", 0, 0.1486, 0.25], ["La", "8f", 0, 0.2781, 0.5782], ["La", "8f", 0, 0.4567, 0.1498], ["Si", "4c", 0, 0.8326, 0.25], ["N", "8f", 0, 0.0842, 0.1225], ["N", "8f", 0, 0.3599, 0.0396]], "relaxed_in": "r²SCAN", "starting_structure": "a calculated one from the Alexandria database"}, "ground_state": {"method": "r²SCAN", "program": "our DFT code", "energy_above_hull_meV_per_atom": 17, "magnetic_order": "ferromagnetic", "kind_of_order_is_decided_in_this_method": false}, "notes_on_the_results": {"notes": ["The remaining notes are on the crystal's structure and ground state.", "The magnetic order is undecided, since a rougher run with opposed spins, which are slight within the atomic spheres, ended near or below parallel spins and wasn't followed up."]}, "run_times": {"this_property": ["Our DFT code, r²SCAN single point with Bader charges (22 atoms, 216 k-points, spin-polarised): 70 s on 16 vCPUs (AMD EPYC)."]}}